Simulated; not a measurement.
{"formula": "ScNbNi4Al2", "space_group": "P4/mmm", "property": "electric field gradients and quadrupole couplings", "method": {"name": "r²SCAN", "program": "our DFT code", "known_error": "In our tests on 74 crystals, 83 quadrupole couplings of various elements lay typically 10% from the measured ones, and within 25% four times in five, though small ones can be far off."}, "notes": ["The gradients are for atoms at rest. Vzz is the tensor's principal value of largest size. A coupling is the size of eQVzz/h, for the isotope's tabulated quadrupole moment Q (Stone, IAEA, INDC(NDS)-0833, 2021). A site's number counts its element's sites in the structure's order.", "The gradient at Ni is less sure than the known error says. In our repeats of gradients over 0.3 × 10²¹ V/m² that passed our other checks, our DFT code's and VASP's sizes differed by over a quarter at 17 of 48 sites of Ni and 12 of 44 of Ir, against 4% of all others."], "caution": "Some of these results are doubtful; see the notes after them.", "values": {"sites": {"Sc": {"Vzz_1e21_V_per_m2": -0.34, "asymmetry": 0.0, "isotope": "45Sc", "quadrupole_coupling_size_MHz": 1.81, "highest_NQR_line_MHz": 0.388}, "Nb": {"Vzz_1e21_V_per_m2": -0.11, "asymmetry": 0.0, "isotope": "93Nb", "quadrupole_coupling_size_MHz": 0.824, "highest_NQR_line_MHz": 0.137}, "Ni": {"Vzz_1e21_V_per_m2": 0.17, "asymmetry": 0.4, "isotope": "61Ni", "quadrupole_coupling_size_MHz": 0.67, "highest_NQR_line_MHz": 0.344}, "Al1": {"Vzz_1e21_V_per_m2": 0.51, "asymmetry": 0.0, "Vzz_axis": "along c", "isotope": "27Al", "quadrupole_coupling_size_MHz": 1.82, "highest_NQR_line_MHz": 0.546}, "Al2": {"Vzz_1e21_V_per_m2": -0.82, "asymmetry": 0.0, "Vzz_axis": "along c", "isotope": "27Al", "quadrupole_coupling_size_MHz": 2.91, "highest_NQR_line_MHz": 0.874}}}, "structure": {"cell": {"a": 4.242, "c": 5.965}, "sites": [["Sc", "1a", 0, 0, 0], ["Nb", "1d", 0.5, 0.5, 0.5], ["Ni", "4i", 0, 0.5, 0.2662], ["Al", "1b", 0, 0, 0.5], ["Al", "1c", 0.5, 0.5, 0]], "relaxed_in": "r²SCAN", "starting_structure": "a guess, made by putting other elements into another crystal's structure, and relaxing or resizing it with learned potentials"}, "ground_state": {"method": "r²SCAN", "program": "our DFT code", "energy_above_hull_meV_per_atom": 0, "magnetic_order": "none"}, "notes_on_the_results": {"notes": ["By Löwdin's projections, Al1's p orbital along the axis of Vzz holds 0.90 electrons, and the two across it 0.91 each on average; Al2's p orbital along the axis of Vzz holds 0.95 electrons, and the two across it 0.93 each on average. These counts move charge from anions to cations, so they compare only between sites with like neighbours, and to about 0.03 electron. In our tests an imbalance of under 0.2 electron followed the gradient poorly.", "At Sc, Nb and Ni, a coarser mesh of k-points may change the gradient by up to a quarter, or by 0.04 × 10²¹ V/m² where it is small."]}, "run_times": {"this_property": ["Our DFT code, r²SCAN single point with electric field gradients (8 atoms, 3,528 k-points): 14 s on 16 vCPUs (AMD EPYC).", "Our DFT code, r²SCAN single point with electric field gradients (8 atoms, 1,694 k-points): 22 s on 4 vCPUs (AMD EPYC).", "Our DFT code, r²SCAN single point (8 atoms, 810 k-points): 18 s on 4 vCPUs (AMD EPYC).", "Together these used 6.4 vCPU-minutes."]}}